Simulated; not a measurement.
{"material": "amorphous SiO₂/largely crystalline HfO₂ with an oxide layer of 50% Nd and 50% Sc", "family": "dipole layers between amorphous silica and largely crystalline hafnia", "design": {"dopant": "Sc", "codopant": "Nd", "share": 50}, "added_cations_1e14_per_cm2": {"Nd": 3.63, "Sc": 3.63}, "method": "Learned potentials made this structure. NEP89 quenched the two films, and PET-MAD relaxed them, and then, with every mass set to 25 u, melted the middle of the stack at 5000 K, held it at 3200 K for 4.5 ps, cooled it to 1400 K in 9 ps and then to 100 K, and relaxed it. r²SCAN in our DFT code at 500 eV (PAW, Γ point, dipole correction) then relaxed it for up to 12 steps, towards 0.12 eV/Å. Atoms tagged 0 stayed where the potentials put them, and those tagged 2 moved as one body. The undoped stacks' and crystalline oxides' values were calculated beforehand in our DFT code, with the same PAW files. A threshold shift is the vacuum step of a blank, which is the same stack with a layer of HfO₂, less this stack's. The learned potential is poor for open 4f shells, so it melted La in place of Nd, and only the DFT relaxation tells the two apart. There Nd is trivalent, with its 4f electrons held in the core, so their levels are left out of the gap.", "check_against_measurements": "This method missed its check: for six elements, differences between mean shifts were 0.32 V off, where 0.25 was allowed and predicting no change gives 0.44. That supports a large change's direction, and not its size. The other quantities are unchecked. No measured shift was compared for Nd. Measured with Sc alone, in other stacks: −0.05 V for a whole film of its oxide, with fixed charge taken out (Adachi et al., ECS Transactions 11(4), 157, 2007).", "limits": "There is no silicon channel, gate metal or fixed charge, and the layer was put at the interface by hand. The potentials have no explicit long-range electrostatics. PET-MAD's energies favour large dipoles more than r²SCAN's do, so it probably exaggerates differences between layers. The slab's free faces can set its gap. The melt's height is fixed by an assumed volume for each oxide, which the added thickness mostly repeats.", "note": "This is one small glass. Its step scatters from glass to glass by 0.6 to 1.2 V, depending on the layer, so only the mean of many is a prediction. A state's shares are as our DFT code divides it among the atoms, and another division would give other shares.", "caution": "Some of these results are doubtful; see the notes after them.", "zero_of_the_shifts": "The blank only adds HfO₂ to HfO₂, which should shift nothing, yet its vacuum step lies 0.26 ± 0.05 V from that of the stack with no layer, for an unknown cause. So the zero of these shifts is unsure by about that much, and those from the blank were mostly more negative than the measured ones.", "threshold_shift_of_all_cells_V": {"mean": -0.433, "standard_error": 0.063, "cells": 128, "mean_from_the_stack_with_no_layer": -0.168}, "r2SCAN": {"vacuum_step_hafnia_less_silica_eV": -1.866, "slab_gap_eV": 3.98, "highest_filled_state_shares": {"Si": 0.03, "O": 0.95, "Hf": 0.0, "Sc": 0.0, "Nd": 0.02}, "lowest_empty_state_shares": {"Si": 0.0, "O": 0.37, "Hf": 0.48, "Sc": 0.1, "Nd": 0.05}, "threshold_shift_V": 1.245, "largest_force_left_eV_per_angstrom": 0.116, "dopants": {"Nd": {"effective_coordination_number": 5.74, "oxygen_bond_angstrom": 2.42, "share_of_its_oxygens_on_Si": 0.72, "share_of_its_oxygens_on_Hf": 0.56}, "Sc": {"effective_coordination_number": 5.01, "oxygen_bond_angstrom": 2.109, "share_of_its_oxygens_on_Si": 0.45, "share_of_its_oxygens_on_Hf": 0.65}}, "Si_O_Si_bridges": 37, "oxygens_on_one_Si": 22, "O_O_bonds": 0}, "structure_from_the_learned_potentials": {"cell_angstrom": [10.5, 10.5, 29.0], "elements": "Si O O Si Si O O O O Si O O O Si O Si O Si O O O O Si O Si Si Si Si O O Si O O O Si Si Si Si O O O O Si O O O Si O O O O O O O O Si O O O O O O O O O Si O Si O Si O Si O O O Hf O O Hf O Hf Hf Hf O O Hf Hf O Hf O O O Hf O Hf O O O O O Hf Hf O O Hf O Hf O O O O O O Hf Hf O O Hf O O O O O Hf O Hf O O O Hf O Hf O O O Hf Hf O O Hf O O O O O Sc Nd O O Sc Nd Sc Nd O O O Sc O Nd O O O O O", "tags": "01111010111010101101110001110011001101001000010100111111110111100010000121221121212121122221121111212221221111211112212212112222221221121211212111111111111111111111", "positions_angstrom": [[6.169, 8.598, 8.444], [0.618, 10.221, 11.589], [9.503, 3.053, 9.786], [9.711, 9.918, 10.888], [6.21, 5.497, 10.782], [3.147, 6.063, 6.685], [4.462, 8.955, 12.449], [7.966, 6.501, 5.941], [5.243, 8.274, 9.764], [7.758, 9.237, 12.9], [7.62, 1.49, 16.084], [3.481, 0.656, 8.104], [5.939, 3.631, 15.454], [1.668, 5.991, 7.375], [4.228, 5.936, 15.315], [1.436, 3.488, 6.076], [2.988, 3.296, 14.175], [0.238, 9.203, 15.844], [7.749, 8.847, 8.635], [4.762, 1.31, 13.668], [5.359, 1.097, 10.114], [1.71, 7.231, 11.449], [9.06, 3.06, 6.421], [9.16, 4.525, 7.066], [2.323, 1.757, 8.292], [10.24, 3.906, 10.99], [5.294, 5.016, 16.05], [1.769, 6.07, 10.374], [2.502, 4.258, 5.062], [5.231, 5.897, 5.285], [8.455, 7.562, 9.427], [0.532, 5.053, 10.224], [0.892, 1.212, 8.814], [1.892, 6.64, 8.855], [5.402, 8.166, 11.379], [8.06, 4.454, 12.904], [6.396, 6.218, 6.429], [1.773, 3.747, 15.178], [6.425, 4.864, 7.366], [9.197, 1.808, 7.455], [8.392, 8.091, 13.773], [5.918, 7.503, 7.284], [6.14, 3.351, 6.789], [2.119, 2.193, 6.74], [5.834, 2.175, 7.858], [3.014, 2.9, 9.28], [3.899, 4.96, 5.712], [5.337, 6.557, 11.647], [10.445, 3.09, 5.481], [4.702, 3.563, 6.04], [6.787, 4.406, 11.869], [0.509, 2.816, 11.875], [2.976, 5.077, 10.804], [9.281, 4.82, 11.929], [7.905, 5.391, 14.207], [3.798, 3.777, 10.404], [5.254, 4.432, 9.956], [9.204, 0.464, 9.756], [7.493, 2.953, 5.906], [3.902, 5.628, 19.423], [7.392, 6.396, 10.037], [9.452, 8.346, 10.47], [3.329, 8.745, 14.974], [9.209, 6.753, 8.272], [0.376, 6.528, 6.454], [5.028, 0.92, 8.523], [2.28, 3.152, 16.661], [9.854, 1.72, 8.937], [5.696, 10.062, 8.023], [9.309, 6.097, 6.824], [1.32, 4.409, 7.435], [3.462, 2.144, 13.155], [7.375, 10.168, 22.12], [0.902, 7.88, 15.213], [2.122, 2.433, 23.885], [5.626, 3.804, 22.41], [1.715, 6.043, 17.819], [7.042, 3.441, 18.048], [3.877, 6.388, 23.513], [9.248, 5.928, 16.467], [2.125, 3.803, 22.412], [3.724, 7.623, 19.598], [9.125, 9.054, 22.413], [5.829, 7.336, 19.437], [5.628, 5.242, 23.936], [7.131, 2.324, 19.858], [10.024, 5.809, 18.202], [7.374, 7.642, 21.928], [0.377, 6.389, 23.513], [0.372, 7.641, 21.928], [9.125, 7.684, 23.886], [5.876, 3.87, 20.27], [0.4, 9.452, 19.376], [5.627, 10.493, 23.935], [0.316, 2.408, 19.733], [9.743, 0.874, 18.551], [10.07, 7.674, 18.819], [0.407, 2.914, 14.811], [2.122, 7.683, 23.888], [0.967, 9.492, 17.333], [2.124, 9.053, 22.414], [7.377, 6.389, 23.512], [3.87, 7.641, 21.929], [6.728, 0.904, 18.347], [0.376, 1.14, 23.51], [0.375, 10.167, 22.122], [8.323, 0.112, 17.36], [5.731, 1.102, 20.638], [0.62, 0.003, 14.94], [0.303, 3.881, 18.356], [0.372, 2.391, 21.926], [3.752, 7.816, 17.571], [9.02, 3.102, 20.286], [5.78, 2.178, 16.972], [6.07, 5.304, 18.829], [9.125, 10.492, 23.936], [3.869, 2.391, 21.927], [2.619, 6.974, 16.005], [0.377, 4.918, 22.123], [2.126, 10.492, 23.937], [4.084, 1.948, 18.346], [5.623, 2.434, 23.881], [8.12, 5.846, 19.136], [2.643, 4.346, 18.405], [2.128, 5.241, 23.938], [3.876, 1.14, 23.511], [9.123, 2.434, 23.882], [3.876, 4.917, 22.122], [5.623, 7.684, 23.884], [9.126, 3.805, 22.41], [2.31, 1.021, 13.102], [7.376, 1.14, 23.509], [3.875, 10.167, 22.123], [7.438, 8.918, 18.072], [2.082, 3.485, 20.163], [5.625, 9.055, 22.412], [3.931, 0.969, 20.081], [7.371, 2.393, 21.926], [2.056, 8.68, 20.242], [5.015, 9.773, 14.523], [9.127, 5.243, 23.936], [6.47, 5.925, 16.752], [7.376, 4.92, 22.12], [4.619, 4.337, 17.436], [6.764, 10.292, 13.605], [7.956, 7.808, 19.665], [1.986, 8.838, 12.897], [9.134, 9.35, 20.358], [4.785, 0.334, 16.326], [7.889, 7.229, 15.481], [6.45, 1.651, 11.964], [5.491, 9.018, 17.593], [2.452, 0.779, 16.852], [4.385, 9.652, 19.308], [8.204, 2.908, 13.415], [6.926, 8.683, 11.616], [0.367, 1.43, 13.219], [1.695, 0.793, 19.422], [8.614, 3.644, 15.712], [8.76, 10.342, 12.195], [4.024, 2.865, 11.774], [6.159, 8.575, 15.659], [1.647, 5.327, 15.23], [9.147, 9.122, 16.14]]}, "structure_after_r2SCAN": {"cell_angstrom": [10.5, 10.5, 29.0], "elements": "Si O O Si Si O O O O Si O O O Si O Si O Si O O O O Si O Si Si Si Si O O Si O O O Si Si Si Si O O O O Si O O O Si O O O O O O O O Si O O O O O O O O O Si O Si O Si O Si O O O Hf O O Hf O Hf Hf Hf O O Hf Hf O Hf O O O Hf O Hf O O O O O Hf Hf O O Hf O Hf O O O O O O Hf Hf O O Hf O O O O O Hf O Hf O O O Hf O Hf O O O Hf Hf O O Hf O O O O O Sc Nd O O Sc Nd Sc Nd O O O Sc O Nd O O O O O", "tags": "01111010111010101101110001110011001101001000010100111111110111100010000121221121212121122221121111212221221111211112212212112222221221121211212111111111111111111111", "positions_angstrom": [[6.169, 8.598, 8.444], [0.483, 10.189, 11.596], [9.439, 3.023, 9.797], [9.61, 9.893, 10.835], [6.144, 5.477, 10.667], [3.147, 6.063, 6.685], [4.342, 8.883, 12.351], [7.966, 6.501, 5.941], [5.166, 8.228, 9.694], [7.662, 9.22, 12.79], [7.551, 1.39, 15.863], [3.481, 0.656, 8.104], [5.861, 3.52, 15.21], [1.668, 5.991, 7.375], [4.096, 5.806, 15.074], [1.436, 3.488, 6.076], [2.782, 3.16, 14.045], [0.203, 9.067, 15.633], [7.749, 8.847, 8.635], [4.674, 1.254, 13.613], [5.352, 1.084, 10.108], [1.603, 7.198, 11.438], [9.06, 3.06, 6.421], [9.16, 4.525, 7.066], [2.323, 1.757, 8.292], [10.224, 3.894, 10.951], [5.172, 4.888, 15.803], [1.715, 6.05, 10.36], [2.502, 4.258, 5.062], [5.231, 5.897, 5.285], [8.421, 7.54, 9.406], [0.491, 5.027, 10.146], [0.892, 1.212, 8.814], [1.892, 6.64, 8.855], [5.311, 8.105, 11.298], [7.987, 4.419, 12.747], [6.396, 6.218, 6.429], [1.59, 3.547, 15.096], [6.425, 4.864, 7.366], [9.197, 1.808, 7.455], [8.337, 8.064, 13.618], [5.918, 7.503, 7.284], [6.14, 3.351, 6.789], [2.119, 2.193, 6.74], [5.834, 2.175, 7.858], [2.973, 2.907, 9.272], [3.899, 4.96, 5.712], [5.299, 6.504, 11.601], [10.445, 3.09, 5.481], [4.702, 3.563, 6.04], [6.754, 4.336, 11.682], [0.504, 2.808, 11.829], [2.902, 5.054, 10.845], [9.268, 4.819, 11.884], [7.75, 5.34, 14.046], [3.744, 3.788, 10.384], [5.143, 4.472, 9.842], [9.201, 0.419, 9.67], [7.493, 2.953, 5.906], [3.853, 5.445, 19.192], [7.332, 6.383, 9.96], [9.386, 8.307, 10.483], [3.209, 8.656, 14.849], [9.209, 6.753, 8.272], [0.376, 6.528, 6.454], [5.028, 0.92, 8.523], [2.137, 2.871, 16.525], [9.854, 1.72, 8.937], [5.696, 10.062, 8.023], [9.309, 6.097, 6.824], [1.32, 4.409, 7.435], [3.385, 2.062, 13.036], [7.285, 9.984, 21.865], [0.811, 7.741, 14.942], [2.031, 2.248, 23.631], [5.536, 3.619, 22.156], [1.647, 5.94, 17.711], [6.949, 3.309, 17.796], [3.787, 6.203, 23.258], [9.121, 5.768, 16.274], [2.035, 3.618, 22.158], [3.604, 7.44, 19.338], [9.034, 8.87, 22.158], [5.727, 7.212, 19.19], [5.538, 5.058, 23.682], [7.043, 2.162, 19.604], [9.921, 5.667, 17.985], [7.284, 7.458, 21.674], [0.287, 6.205, 23.258], [0.282, 7.457, 21.674], [9.035, 7.499, 23.632], [5.79, 3.691, 20.023], [0.303, 9.276, 19.135], [5.537, 10.308, 23.681], [0.225, 2.244, 19.47], [9.664, 0.699, 18.304], [9.951, 7.535, 18.558], [0.194, 2.779, 14.726], [2.032, 7.498, 23.634], [0.954, 9.267, 17.116], [2.034, 8.869, 22.16], [7.287, 6.204, 23.258], [3.78, 7.457, 21.675], [6.633, 0.766, 18.091], [0.285, 0.955, 23.256], [0.285, 9.982, 21.868], [8.236, -0.009, 17.103], [5.661, 0.904, 20.388], [0.64, -0.123, 14.768], [0.208, 3.749, 18.141], [0.281, 2.206, 21.672], [3.689, 7.628, 17.331], [8.93, 2.928, 20.03], [5.669, 2.048, 16.73], [5.976, 5.151, 18.585], [9.035, 10.308, 23.682], [3.778, 2.206, 21.672], [2.502, 6.832, 15.818], [0.287, 4.734, 21.869], [2.036, 10.307, 23.682], [4.024, 1.811, 18.148], [5.532, 2.249, 23.627], [8.015, 5.691, 18.913], [2.55, 4.189, 18.187], [2.038, 5.056, 23.683], [3.786, 0.955, 23.256], [9.032, 2.249, 23.628], [3.785, 4.733, 21.868], [5.533, 7.499, 23.63], [9.035, 3.62, 22.156], [2.286, 0.9, 12.875], [7.286, 0.956, 23.255], [3.784, 9.982, 21.868], [7.359, 8.781, 17.817], [1.996, 3.315, 19.932], [5.534, 8.87, 22.157], [3.85, 0.822, 19.864], [7.281, 2.209, 21.671], [1.948, 8.504, 19.997], [4.905, 9.653, 14.366], [9.036, 5.058, 23.682], [6.329, 5.794, 16.544], [7.286, 4.735, 21.866], [4.499, 4.164, 17.167], [6.662, 10.245, 13.524], [7.845, 7.661, 19.406], [1.914, 8.837, 12.816], [9.032, 9.187, 20.112], [4.695, 0.176, 16.172], [7.796, 7.11, 15.266], [6.36, 1.636, 12.004], [5.412, 8.853, 17.396], [2.427, 0.548, 16.748], [4.235, 9.496, 19.043], [8.113, 2.875, 13.253], [6.819, 8.643, 11.537], [0.337, 1.338, 13.08], [1.622, 0.633, 19.157], [8.44, 3.554, 15.512], [8.598, 10.37, 12.07], [4.026, 2.857, 11.735], [6.06, 8.425, 15.441], [1.503, 5.125, 15.236], [9.117, 9.02, 15.943]]}, "notes_on_the_results": {"known_limit": "Where our DFT code holds a lanthanide's 4f shell in the core, it uses pslibrary's PAW files with an added f projector. That projector was set by agreement with VASP, so a repeat in VASP isn't wholly independent. "}, "run_times": ["melt and quench of 2 cells with the learned potential PET-MAD, 64 runs (164 atoms): 2,202 to 6,378 s each on 4 vCPUs (AMD EPYC, Intel Xeon).", "r²SCAN relaxation in our DFT code, 128 runs (164 atoms): 132 to 704 s each on 16 vCPUs (AMD EPYC, Intel Xeon).", "HSE06 single point in our DFT code, 4 runs (164 atoms): 435 to 778 s each on 16 vCPUs (AMD EPYC)."]}